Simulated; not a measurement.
{"formula": "NdMnO3", "space_group": "Pnma", "property": "electric field gradients and quadrupole couplings", "method": {"name": "r²SCAN+U (U = 1.7 eV on Mn)", "program": "our DFT code", "known_error": "In our tests on 74 crystals, none a known magnet or with a U, 83 quadrupole couplings lay typically 10% from the measured ones, but small ones can be far off, and in four salts with nearly degenerate d orbitals Fe's Mössbauer splittings were mostly 1.6 to 3 times too large."}, "notes": ["The gradients are for atoms at rest. Vzz is the tensor's principal value of largest size. A coupling is the size of eQVzz/h, for the isotope's tabulated quadrupole moment Q (Stone, IAEA, INDC(NDS)-0833, 2021). A site's number counts its element's sites in the structure's order.", "The gradients are those of the magnetic state, whose order, uneven filling of the orbitals or slight distortion can give a site a gradient or an asymmetry that the structure's symmetry forbids. Where it makes a site's atoms differ, the largest is given. An NQR line leaves out the hyperfine field of that order, which would split it.", "Any hyperfine field from the 4f moments of Nd is left out.", "The remaining notes are on the crystal's structure and ground state.", "Nd is calculated as trivalent, with its 4f electrons held in the core, so their moment and levels are left out. Its PAW file is pslibrary's, regenerated with an added f projector that was set by agreement with VASP.", "In our tests on oxides, the gap in r²SCAN with a U missed measured ones by 0.5 eV on average, and was about as often too wide as too narrow.", "r²SCAN+U can choose the wrong magnetic order, or give one to a crystal that really has none."], "caution": "The crystal's structure or ground state is in some doubt; see the notes after the results.", "values": {"sites": {"Nd": {"Vzz_1e21_V_per_m2": null}, "Mn": {"Vzz_1e21_V_per_m2": -0.73, "asymmetry": 0.14, "Vzz_axis": "at 61° to its shortest bond (to O)", "isotope": "55Mn", "quadrupole_coupling_size_MHz": 5.82, "highest_NQR_line_MHz": 1.74}, "O1": {"Vzz_1e21_V_per_m2": 5.93, "asymmetry": 0.24, "isotope": "17O", "quadrupole_coupling_size_MHz": 3.67, "highest_NQR_line_MHz": 1.09}, "O2": {"Vzz_1e21_V_per_m2": 5.52, "asymmetry": 0.4, "isotope": "17O", "quadrupole_coupling_size_MHz": 3.42, "highest_NQR_line_MHz": 0.995}}}, "structure": {"cell": {"a": 5.852, "b": 7.595, "c": 5.435}, "sites": [["Nd", "4c", 0.0709, 0.25, 0.4853], ["Mn", "4a", 0, 0, 0], ["O", "4c", 0.4769, 0.25, 0.5907], ["O", "8d", 0.1838, 0.5456, 0.7145]], "relaxed_in": "r²SCAN+U (U = 1.7 eV on Mn)", "starting_structure": "a calculated one from the Materials Project"}, "ground_state": {"method": "r²SCAN+U", "program": "our DFT code", "energy_above_hull_meV_per_atom": 0, "magnetic_order_without_4f_moments": "ferromagnetic"}, "notes_on_the_results": {"notes": ["In 10²¹ V/m², Vzz comes out as −9.59 (asymmetry 0.66) at Nd. That isn't given as a value, since the 4f electrons are frozen as a round shell, which leaves out their own gradient.", "Among the atoms of Mn, Vzz lies along 4 different directions.", "By Löwdin's projections, Mn's d orbitals hold 5.06 electrons, and dxy + dx²−y² − (dxz + dyz)/2 − dz² is −0.13, with z along the axis of Vzz. These counts move charge from anions to cations, so they compare only between sites with like neighbours, and to about 0.03 electron. A positive imbalance makes Vzz more positive, but uneven p orbitals, which aren't counted, often outweigh it.", "The remaining notes are on the crystal's structure and ground state.", "The crystal's relaxation began in space group P2_1/c with 20 atoms in the primitive cell, and ended within 0.03 Å of the higher symmetry of space group Pnma.", "The gap depends on the magnetic order: on the k-points of the final runs in r²SCAN+U, an order with opposed spins at +5.6 meV per Mn has a gap about 1.1 eV wider than the given order's.", "The electrons with a U may settle in several states, and this is the lowest that a search found in this cell."]}, "run_times": {"this_property": ["Our DFT code, r²SCAN+U single point with electric field gradients (20 atoms, 160 k-points, spin-polarised): 27 s on 16 vCPUs (AMD EPYC).", "Our DFT code, r²SCAN+U single point (20 atoms, 160 k-points, spin-polarised): 28 s on 16 vCPUs (AMD EPYC).", "Together these used 15 vCPU-minutes."]}}